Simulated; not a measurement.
{"formula": "Y2NiPtAl4", "space_group": "Amm2", "property": "optical response and colour of a metal", "method": {"name": "r²SCAN", "program": "dft", "known_error": "In our tests on 21 metals, its reflectance near 633 nm missed the measured one by 4 percentage points in the median, but by 19 to 28 in copper, TiN and AuAl₂, and in an earlier test by 38 in VN."}, "notes": ["The spectrum is that of independent particles, without local fields or spin–orbit coupling. The free electrons' damping isn't calculated, but taken as 0.1 eV. The transitions between bands are smeared by 0.1 eV, and their lifetimes, which would smooth peaks and dips, are left out.", "A reflectance is a flat surface's at normal incidence, and the colour is that of its mirror reflection in daylight. They and ε are means over polarisations. The film is free-standing and has that mean ε, and the sunlight is AM1.5G. The sphere is far smaller than the wavelength, and a value for a range is a mean over photon energy.", "The lowest plasmon is taken as the first energy at which ε₁ rises through zero with an ε₂ under 2, or under 5 if that zero is sharp. The strongest peak of energy loss can lie far higher. Over 8 eV ε₁ often grazes zero, so the plasmon can be many eV wide, and another zero could have counted. Its energy hasn't been tested against measurement."], "structure": {"cell": {"a": 6.916, "b": 4.13, "c": 10.34}, "sites": [["Y", "2a", 0, 0, 0], ["Y", "2b", 0.5, 0, 0.1262], ["Ni", "2a", 0, 0, 0.2744], ["Pt", "2b", 0.5, 0, 0.8471], ["Al", "4c", 0.1883, 0, 0.7167], ["Al", "4c", 0.2961, 0, 0.4036]], "relaxed_in": "r²SCAN", "starting_structure": "a calculated one from the Open Quantum Materials Database"}, "values": {"unscreened_plasma_energy_of_free_electrons_eV": 3.9, "least_unscreened_plasma_energy_over_polarisations_eV": 2.87, "polarisation_of_plasmon_and_onset": "along b", "lowest_plasmon_eV": 15.32, "interband_onset_eV": null, "reflectance_percent": {"450 nm": 52, "550 nm": 54, "633 nm": 56, "650 nm": 57}, "permittivity_at_633_nm": {"ε1": -1.5, "ε2": 21}, "interband_ε2": {"0.5 eV": 34, "0.75 eV": 26, "1 eV": 17, "1.25 eV": 18, "1.5 eV": 31, "2 eV": 20, "3 eV": 11, "5 eV": 8.5}, "plasmonic_quality_−ε1/ε2_at_633_nm": 0.07, "colour_CIELAB": {"L*": 78, "a*": 1, "b*": 2, "C*": 2}, "sunlight_absorbed_by_an_opaque_piece_percent": 45, "daylight_through_a_10_nm_film_percent": 24, "width_of_hyperbolic_range_eV": 0.0, "absorption_of_a_small_sphere_in_water_um2_per_um3": {"400 to 700 nm": 17, "700 to 1350 nm": 5.0}, "mean_interband_ε2_from_800_to_2500_nm": 23}, "ground_state": {"method": "r²SCAN", "program": "dft", "energy_above_hull_meV_per_atom": 10, "magnetic_order": "none"}, "notes_on_the_results": {"notes": ["The free electrons' plasma energy is 3.90 eV (2.9 along a, 4.9 along b and 3.7 along c). The plasmon is given for light polarised along b, where the crystal conducts best. That polarisation's ε₁ first rises through zero at 1.21 eV, but with an ε₂ of 16 that is too damped to count as a plasmon. The lowest zero that is sharp, or has little loss, is the plasmon at 15.32 eV.", "Up to 8 eV, the mean ε₂ of the transitions between bands has a local peak of 31 at 1.6 eV. For light polarised along b, the ε₂ of the transitions between bands is already over 1 at 0.3 eV, the lowest energy that is looked at, so no onset is given. A clear window, in which it stays under 1 just above the plasmon, is looked for only where the plasmon lies under 5 eV.", "At 633 nm, by axis, ε is −2.6 + 22i along a, −3.6 + 19i along b and 1.8 + 21i along c. Depending on the polarisation, it reflects 57% along a, 57% along b and 53% along c, a contrast of 4 points.", "The absorption of a small sphere of it in water has no strong, clear peak between 0.5 and 5 eV, but rises to 59 μm² per μm³ by 5 eV. The sphere's plasmon needs ε₁ near −3.5 and a small ε₂.", "From 2.98 eV to 4.72 eV, ε₁ is negative for one polarisation and positive for another, and that is the widest of several such stretches. But to count as hyperbolic it has to be larger in size than ε₂ in both, and no such range is 0.05 eV wide. Within that stretch it comes nearest at 4.32 eV, where ε is −2.5 + 6.4i along a, 3.2 + 9.7i along b and 0.00 + 7.8i along c."]}, "run_times": {"this_property": ["r²SCAN single point with independent-particle optics (8 atoms, 480 k-points, 240-point k-mesh for the optics, 100 bands, k·p interpolation between the k-points): 80 s on 4 vCPUs (AMD EPYC)."]}}